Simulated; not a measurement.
{"formula": "LaAcCuS4", "space_group": "P2_1/m", "property": "optical response and colour of a metal", "method": {"name": "r²SCAN", "program": "dft", "known_error": "In our tests on 21 metals, its reflectance near 633 nm missed the measured one by 4 percentage points in the median, but by 19 to 28 in copper, TiN and AuAl₂, and in an earlier test by 38 in VN."}, "notes": ["The spectrum is that of independent particles, without local fields or spin–orbit coupling. The free electrons' damping isn't calculated, but taken as 0.1 eV. The transitions between bands are smeared by 0.1 eV, and their lifetimes, which would smooth peaks and dips, are left out.", "A reflectance is a flat surface's at normal incidence, and the colour is that of its mirror reflection in daylight. They and ε are means over polarisations. The film is free-standing and has that mean ε, and the sunlight is AM1.5G. The sphere is far smaller than the wavelength, and a value for a range is a mean over photon energy. The dip is the lowest clear local minimum from 390 to 750 nm, and its place is only rough.", "The lowest plasmon is taken as the first energy at which ε₁ rises through zero with an ε₂ under 2, or under 5 if that zero is sharp. The strongest peak of energy loss can lie far higher. Over 8 eV ε₁ often grazes zero, so the plasmon can be many eV wide, and another zero could have counted. Its energy hasn't been tested against measurement."], "caution": "Some of these results are doubtful; see the notes after them.", "structure": {"cell": {"a": 6.882, "b": 5.849, "c": 8.396, "beta": 107.46}, "sites": [["La", "2e", 0.2428, 0.25, 0.4387], ["Cu", "2e", 0.741, 0.25, 0.3132], ["Ac", "2e", 0.2269, 0.25, 0.9304], ["S", "2e", 0.9186, 0.25, 0.5912], ["S", "2e", 0.9273, 0.25, 0.1239], ["S", "4f", 0.4901, 0.5115, 0.2492]], "relaxed_in": "r²SCAN", "starting_structure": "a calculated one from the Alexandria database"}, "values": {"unscreened_plasma_energy_of_free_electrons_eV": 2.83, "least_unscreened_plasma_energy_over_polarisations_eV": 0.07, "polarisation_of_plasmon_and_onset": "in the direction in which the crystal conducts best", "lowest_plasmon_eV": 11.81, "interband_onset_eV": 1.12, "reflectance_percent": {"450 nm": 23, "550 nm": 23, "633 nm": 20, "650 nm": 21}, "permittivity_at_633_nm": {"ε1": 6.3, "ε2": 1.2}, "dip_in_reflectance": {"wavelength_nm": 630, "reflectance_percent": 20}, "interband_ε2": {"0.5 eV": 0.0, "0.75 eV": 0.03, "1 eV": 0.27, "1.25 eV": 0.85, "1.5 eV": 0.92, "2 eV": 1.2, "3 eV": 2.9, "5 eV": 7.6}, "colour_CIELAB": {"L*": 54, "a*": -2, "b*": -2, "C*": 3}, "sunlight_absorbed_by_an_opaque_piece_percent": 69, "daylight_through_a_10_nm_film_percent": 74, "width_of_hyperbolic_range_eV": 1.27, "absorption_of_a_small_sphere_in_water_um2_per_um3": {"400 to 700 nm": 7.2, "700 to 1350 nm": 9.8}, "mean_interband_ε2_from_800_to_2500_nm": 0.43}, "ground_state": {"method": "r²SCAN", "program": "dft", "energy_above_hull_meV_per_atom": 12, "magnetic_order": "none"}, "notes_on_the_results": {"notes": ["The DFT code found the electrons' ground state again for the spectrum, with its own PAW datasets, at the structure that an earlier build had relaxed. The spectrum's ε₁ includes, at each photon energy, the part from the empty bands above those that are summed, and from the atoms' cores where their datasets allow that.", "The free electrons' plasma energy is 2.83 eV (4.9 along b, 0.1 at 28° from c and 0.1 at 46° from a). The plasmon is given for light polarised in the direction in which the crystal conducts best. That polarisation's ε₁ first rises through zero at 1.78 eV, but with an ε₂ of 2.2 that is too damped to count as a plasmon. With such a loss a zero counts only if its width is under a fifth of its energy, and this one's width is 0.50 eV. The lowest zero that is sharp, or has little loss, is the plasmon at 11.81 eV.", "Up to 8 eV, the mean ε₂ of the transitions between bands has a local peak of 8.8 at 6.5 eV. For light polarised in the direction in which the crystal conducts best, the ε₂ of the transitions between bands first reaches 1 at 1.12 eV. A clear window, in which it stays under 1 just above the plasmon, is looked for only where the plasmon lies under 5 eV.", "At 633 nm, by axis, ε is 1.4 + 2.1i along b, 8.3 + 0.53i along c and 9.3 + 1.1i perpendicular to the bc plane. Depending on the polarisation, the reflectance runs from 11 to 26%, a contrast of 14 points by the unrounded values.", "Between 0.5 and 5 eV, a small sphere of it in water absorbs with its most prominent peak at 1.52 eV, where its cross-section for each volume is 21 μm² per μm³ and ε is −3.0 + 2.5i for the polarisation that absorbs most. By 5 eV that cross-section has risen further, to 25. The sphere's plasmon needs ε₁ near −3.5 and a small ε₂.", "From 0.3 eV, the lowest energy that is looked at, to 1.57 eV the crystal is hyperbolic: ε₁ is negative for one polarisation and positive for another, and in both larger in size than ε₂. The loss matters least at 0.83 eV, where ε is −27 + 4.3i along b and 8.0 + 0.05i nearly perpendicular to the bc plane. Its upper end is set by the negative ε₁, and just beyond it ε is −2.2 + 2.3i along b.", "Its free electrons move almost only along one direction. Such a metal often opens a gap by a Peierls distortion, which needs a larger cell or less symmetry than the relaxation allows. r²SCAN misplaces the f levels of La, so the transitions from or to them are unreliable.", "ε₁ only grazes zero at the plasmon of 11.81 eV, so a small change in ε₁ would remove that crossing. At energies just above the plasmon it stays under 0.02, and it turns negative again at 11.91 eV. Its widest positive stretch after that is from 13.93 eV to 20.70 eV."]}, "run_times": {"this_property": ["r²SCAN single point with independent-particle optics (14 atoms, 200 k-points, 140 empty bands, k·p interpolation between 100 of the k-points): 2.3 min on 16 vCPUs (Intel Xeon)."]}}